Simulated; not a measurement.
{"formula": "MnB2", "space_group": "P6/mmm", "property": "Bader charges", "method": {"name": "r²SCAN, with Bader's analysis of the density", "program": "our DFT code", "known_error": "In our tests on over 100 crystals, our DFT code's and VASP's mean charges of an element differed by 0.01 e in the median, and by about 0.3 e at most, in perchlorates, where our DFT code's match a calculation with all the electrons."}, "notes": ["A Bader charge is not an oxidation state: in a salt it's usually smaller, and in an alloy it also counts how the atoms share the space.", "Our own script averages the atoms' charges, and gives any maximum of the density on a bond between two like atoms of a non-metal or metalloid to those atoms.", "Electrons between the atoms, as in an electride, count as an atom's unless the density has a maximum there.", "The remaining notes are on the crystal's structure and ground state.", "r²SCAN can give a metal moments that are too large, or that the real one lacks, and can choose the wrong order."], "structure": {"cell": {"a": 3.005, "c": 3.021}, "sites": [["Mn", "1a", 0, 0, 0], ["B", "2d", "1/3", "2/3", 0.5]], "relaxed_in": "r²SCAN", "starting_structure": "a measured one from the Crystallography Open Database"}, "values": {"mean_charges_e": {"Mn": 1.02, "B": -0.51}, "mean_basin_volumes_Å3": {"Mn": 8.4, "B": 7.6}}, "ground_state": {"method": "r²SCAN", "program": "our DFT code", "energy_above_hull_meV_per_atom": 3, "magnetic_order": "antiferromagnetic"}, "run_times": {"this_property": ["Our DFT code, r²SCAN single point with Bader charges (6 atoms, 2,048 k-points, spin-polarised): 45 s on 4 vCPUs (AMD EPYC)."]}}